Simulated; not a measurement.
{"formula": "BiMgVO5", "space_group": "P2_1/c", "property": "point defect", "of": {"defect": "N on O's site", "site": ["O", "4e", 0.2958, 0.5699, 0.8261]}, "method": {"name": "r²SCAN supercell at one k-point, searched from several starting structures in PBEsol, relaxed in VASP, given its energies by single points in our DFT code, corrected for its size, and set against HSE06's band edges", "program": "VASP 6.6.1 for the supercells' structures, with our DFT code for their energies, our DFT code for the band edges and the permittivity, our DFT code for the search for higher spins, and pydefect 0.10.1 for the correction", "known_error": "Twenty-four acceptors' levels were 0.26 eV from measured ones on average, and mostly too deep; formation energies were 0.5 eV off for Schottky and Frenkel pairs, nearly all in halides, and a like calculation of neutral oxygen vacancies was 0.8 eV off. All those tests but the oxygen vacancies' had VASP's energies for the supercells, and not our DFT code's. For those energies the cells weren't relaxed again in our DFT code, which would usually change the energies only slightly. A capture's relaxation and emission peak are more sensitive to that."}, "notes": ["N₂ and O₂ are taken as no richer than at 1000 K and 1 bar, and all else is at 0 K.", "The remaining notes are on the crystal's structure and ground state.", "With spin–orbit coupling a gap in r²SCAN is usually too narrow, so it needn't be nearer the real one than the gap without."], "caution": "Some of these results are doubtful; see the notes after them.", "structure": {"cell": {"a": 5.31, "b": 11.605, "c": 7.847, "beta": 113.03}, "sites": [["Bi", "4e", 0.0656, 0.0947, 0.1796], ["Mg", "4e", 0.4491, 0.079, 0.8236], ["V", "4e", 0.1897, 0.6492, 0.9732], ["O", "4e", 0.1493, 0.1729, 0.6311], ["O", "4e", 0.2373, 0.0261, 0.9837], ["O", "4e", 0.2569, 0.5731, 0.1741], ["O", "4e", 0.2958, 0.5699, 0.8261], ["O", "4e", 0.3261, 0.7145, 0.5155]], "relaxed_in": "r²SCAN", "starting_structure": "a calculated one from the Materials Project"}, "values": {"host_band_gap_eV": 4.4, "stable_charges": null, "transition_levels": [{"charges": "+3/+2", "above_valence_band_eV": null, "below_conduction_band_eV": null}, {"charges": "+2/0", "above_valence_band_eV": null, "below_conduction_band_eV": null}, {"charges": "0/-1", "above_valence_band_eV": 1.69, "below_conduction_band_eV": 2.71}], "formation_energy_with_fermi_level_at_valence_band_top_eV": {"+3": null, "+2": null, "0": 3.63, "-1": 5.32}, "formation_energy_with_fermi_level_in_mid_gap_eV": 3.12, "growth_for_these_energies": {"favours_the_defect": "most", "chemical_potentials_from_elements_at_0_K_eV": {"N": -1.03, "O": -2.37}, "in_equilibrium_with": ["elemental Bi", "N₂ gas at 1000 K and 1 bar", "solid V₅O₉", "solid Mg₃V₂O₈ from the Materials Project"]}, "unpaired_electrons": {"+3": null, "+2": null, "0": 1, "-1": 0}, "capture_of_a_carrier": {"charge_before": 0, "captures": "electron", "zero_phonon_line_eV": 2.71, "relaxation_energy_eV": 1.0, "mean_phonon_energy_meV": 70, "huang_rhys_factor": 14.2, "classical_barrier_to_nonradiative_capture_eV": 0.73, "emission_peak_if_radiative_eV": 1.71, "emission_width_at_300_K_eV": 0.67}}, "ground_state": {"method": "r²SCAN", "program": "our DFT code", "energy_above_hull_meV_per_atom": 0, "magnetic_order": "none"}, "notes_on_the_results": {"notes": ["Charges from +3 to −1 were calculated, in a supercell of 96 atoms whose images lie 10.4 Å apart. There, at one mean-value k-point, away from Γ, VASP relaxed 19 defect structures with PBEsol, and then, with r²SCAN, the best at each charge that the defect held. A relaxation stops, often at its first step in the second functional, once it is predicted to gain under 4 meV more in the first or 8 meV in the second, and that gain is counted. One that runs out of steps may have up to 50 meV left. The size correction (after Kumagai and Oba) uses a static permittivity of 9 to 22 by axis. Of three sites it is on the one that is lowest at a charge of −1, by 0.01 and 0.39 eV in PBEsol. Its other charges were started only there, and on another site its levels may differ. Of the five sites that O has, only three were calculated.", "Aligned by the mean electrostatic potential, HSE06's valence-band top lies 0.50 eV below r²SCAN's, and its conduction-band bottom 0.45 eV above r²SCAN's, whose gap is 3.44 eV with the supercell's settings. These values leave out spin–orbit coupling, which narrows the ground state's gap by 0.11 eV. Unless it is said below, a deep level stays put while those edges move, so its depth changes by that edge's shift.", "The formation energies and levels are from single points in our DFT code with r²SCAN, at the same k-point, on the structures that VASP relaxed: the perfect cell's and the defect's at charges of +3, +2, +1, 0 and −1. The elements' energies are our DFT code's too, as the chemical potentials are. The structures, the spins, the orbitals that decide which states count and the relaxation that follows a capture are VASP's. So are r²SCAN's own gap and band edges above, and the energy by which the perfect crystal traps a carrier, which therefore compares only roughly with the energies here.", "A charge between +2 and 0 may be stable too.", "At a charge of −1, it has 1 V at 1.72 Å and 1 Mg at 2.14 Å, where O had 1 V at 1.73 Å and 1 Mg at 2.11 Å. At a charge of 0, with one unpaired electron and 68% of the atoms' spin on one N, it has 1 V at 1.82 Å and 1 Mg at 2.16 Å, where O had 1 V at 1.73 Å and 1 Mg at 2.11 Å. At a charge of +2, with one unpaired electron and 77% of the atoms' spin on one N and one O, it has 1 O at 1.32 Å, 1 V at 1.90 Å and 1 Mg at 2.27 Å, where O had 1 V at 1.73 Å and 1 Mg at 2.11 Å, and lies 0.3 Å off the site, and one O atom has moved 1.4 Å towards the defect's site. At a charge of +3, with two unpaired electrons and 74% of the atoms' spin on one O and one N, it has 1 O at 1.23 Å and 1 V at 1.93 Å, where O had 1 V at 1.73 Å and 1 Mg at 2.11 Å (of which 1 Mg is now 2.62 Å away), and lies 0.8 Å off the site, and 2 O atoms have moved 1.1 to 1.3 Å off their sites.", "Where a closed shell's last filled and first empty orbitals lay close in energy and were at least partly localised, our DFT code relaxed it in r²SCAN both without spin and as a triplet. For the charge of +3, where they lay 0.47 eV apart, the triplet was then relaxed in VASP too, and there it lies 0.10 eV lower than the closed shell, and so takes its place. So the spin at +3 is unsure in r²SCAN. No state with opposed spins and no net moment was sought.", "At a charge of 0 the defect can capture an electron from the conduction-band bottom, which frees 2.71 eV. The atoms then move, by 2.9 amu^½ Å in mass-weighted distance, and give 1.00 eV to phonons, so the emission peaks at 1.71 eV. Of that relaxation, 0.31 eV is the correction for the cell's size, mostly for the ions' polarisation beyond it. The motion and its forces are only those within the cell. By the forces that set off that motion, the phonons' mean energy is 70 meV, and so the Huang–Rhys factor is 14. That makes the band 0.62 eV wide at half its height in the cold, and 0.67 eV at 300 K. The two states' parabolas cross 0.73 eV up, which is the classical barrier to capture without light. Any error in HSE06's gap passes into these energies. Stiff modes rule the phonons' mean energy, so the Huang–Rhys factor is a lower bound. The electron is taken from its band's edge, though by this method it first traps itself in this crystal, by 0.79 eV, which would lower the zero-phonon line by as much. In our tests in GaN, this method's emission peaks were 0.15 to 0.9 eV too low.", "This method gives each carrier all of its band edge's move from r²SCAN to HSE06, or none of it, though a carrier may really take a part. Carriers that several atoms near the defect share are given none, which may leave the calculated state too low at a charge of +3 and +1. So the energy at a charge of +1 turns on that, and isn't settled.", "By this method, the last hole at a charge of +3 is bound hardly more deeply, if at all, than one that traps itself in the perfect crystal, which gains 0.47 eV with its self-interaction avoided. So it may belong or pass to the host, and that charge may not be stable. Each charge's spin was chosen at a k-point that splits degenerate levels, and in PBEsol unless another came close there or a triplet was run as above, so a higher one may be the true one. Only the nearest neighbours are listed, so longer bonds may be left out. In such a compound of Bi and V, HSE06's gap may be too wide as well as too narrow, and the levels' depths err with it. The edges' error also passes into the formation energies of charged states, and of those with a shallow or localised carrier.", "With two or more holes, this defect may have a lower structure than the search found, since the atoms around it can then bond or move in more ways than were tried. So the values that this is likeliest to change aren't given, and the others are for the structures that were found.", "The remaining notes are on the crystal's structure and ground state.", "Learned potentials relaxed some other structures of this formula and put them higher, and DFT didn't calculate them, so one may still be lower.", "The ground state's band edges weren't searched for again with spin–orbit coupling, so its gap with that may be too wide.", "Without spin–orbit coupling, a wide gap in r²SCAN of an oxide of Bi is typically within about 10% of the measured edge of absorption."]}, "run_times": {"this_property": ["Our DFT code, r²SCAN single point (32 atoms, 24 k-points): 20 s on 4 vCPUs (AMD EPYC).", "Our DFT code, HSE06 single point with band energies (32 atoms, 12 k-points, bands at 5 k-points): 3.6 min on 16 vCPUs (AMD EPYC).", "Our DFT code, r²SCAN single point with band energies (32 atoms, 48 k-points, bands at 4 k-points): 12 s on 16 vCPUs (AMD EPYC).", "Our DFT code, r²SCAN DFPT Γ-point phonons, permittivity and Born charges with their ground state (32 atoms, 24 k-points, further k-points of its own for the field's response): 99 s on 16 vCPUs (AMD EPYC).", "pydefect, finite-size charge corrections, 25 runs: 2 to 4 s each on 4 vCPUs, summing to 62 s.", "Our DFT code, r²SCAN relaxation of a supercell's atoms, to compare its spins, 2 runs (96 atoms, 1 k-point): 5.1 min (4 steps) and 47 min (spin-polarised, 17 steps) on 4 vCPUs (Intel Xeon).", "Our DFT code, r²SCAN single point, 6 runs (96 atoms, 1 k-point): from 36 s (charged cell) to 1.8 min (spin-polarised) on 4 vCPUs (Intel Xeon), summing to 7.5 min.", "Its runs, timed or not, include those on the perfect crystal, and any on an element, but not those behind its hull of competing phases."]}}